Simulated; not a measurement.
{"formula": "BaV2O5(SeO3)", "space_group": "Pnma", "property": "relaxed structure and ground state", "method": {"name": "PBE+D3", "program": "dft", "in_general": "The crystal is relaxed with density functional theory in a plane-wave PAW code, using PBE+D3, with spin. That is PBE, a GGA functional, with the D3(BJ) correction for dispersion forces. DFT starts from a learned potential's guess (PET-MAD or PET-OMat) where that lies near the starting structure, and from the starting structure too where the guess goes far. A few collinear magnetic orders are tried wherever a moment survives, and the relaxation keeps the starting symmetry unless such an order lowers it. All this is at 0 K, for perfectly ordered crystals, without zero-point energy, spin–orbit coupling or a Hubbard U."}, "values": {"volume_Å3_per_atom": 14.23, "density_g_per_cm3": 4.34, "formation_energy_eV_per_atom": -2.16, "band_gap_eV": 1.85, "least_direct_gap_eV": 1.92, "magnetic_order": "none"}, "structure": {"cell": {"a": 13.98, "b": 5.399, "c": 9.05}, "sites": [["Ba", "4c", 0.0783, 0.25, 0.1992], ["V", "4c", 0.2862, 0.25, 0.4421], ["V", "4c", 0.3406, 0.25, 0.0304], ["Se", "4c", 0.1028, 0.25, 0.7807], ["O", "4c", 0.276, 0.25, 0.1868], ["O", "4c", 0.3021, 0.25, 0.6168], ["O", "4c", 0.4537, 0.25, 0.0784], ["O", "4c", 0.4843, 0.25, 0.7395], ["O", "8d", 0.1113, 0.0026, 0.9086], ["O", "8d", 0.1918, 0.0137, 0.4218]], "relaxed_in": "PBE+D3", "starting_structure": "a measured one from the Crystallography Open Database", "before_relaxation": {"space_group": "Pnma", "cell": {"a": 13.929, "b": 5.379, "c": 8.985}, "sites": [["Ba", "4c", 0.0768, 0.25, 0.1924], ["V", "4c", 0.2851, 0.25, 0.4332], ["V", "4c", 0.3419, 0.25, 0.0232], ["Se", "4c", 0.1009, 0.25, 0.779], ["O", "4c", 0.2772, 0.25, 0.18], ["O", "4c", 0.3011, 0.25, 0.6082], ["O", "4c", 0.4542, 0.25, 0.073], ["O", "4c", 0.4826, 0.25, 0.74], ["O", "8d", 0.1099, 0.0047, 0.9034], ["O", "8d", 0.1913, 0.0127, 0.4135]]}}, "measured": ["Measured at an unlisted temperature: a = 13.929 Å, b = 5.379 Å and c = 8.985 Å (Yeon et al., Inorganic Chemistry, 2011; COD 4327889). The relaxed volume is 1.5% larger. In the measured cell, the relaxed fractional coordinates put every atom within 0.09 Å of its measured place."], "notes_on_the_results": {"notes": ["Relaxed BaV₂O₅(SeO₃): space group Pnma, 48 atoms in the primitive cell, 14.23 Å³ per atom, 4.34 g/cm³", "Neighbours: Ba has 10 O at 2.66 to 3.14 Å [2 more O at 3.26 Å]. V1 has 6 O (1 at 1.60, 4 at 1.84 to 2.00 and 1 at 2.31 Å) [VO₆ octahedron, uneven bonds, angles 82 to 101°]. V2 has 4 O (1 at 1.64, 1 at 1.68 and 2 at 1.79 Å) [VO₄ tetrahedron, angles 106 to 113°]. Se has 3 O (1 at 1.67 and 2 at 1.77 Å) [SeO₃ trigonal pyramid]. O1 has 2 V at 1.68 and 2.31 Å (144° apart) and 1 Ba at 2.77 Å. O2 has 1 V at 1.60 Å. O3 has 1 V at 1.64 Å and 1 Ba at 2.66 Å. O4 has 1 Se at 1.67 Å and 2 Ba at 2.86 Å. O5 has 1 Se at 1.77 Å, 1 V at 2.00 Å (Se–O–V 131°) and 2 Ba at 2.99 and 3.14 Å. O6 has 2 V at 1.79 and 1.84 Å (133° apart) and 1 Ba at 2.86 Å. The shortest V–V distance is 3.33 Å and Ba–V 3.64 Å.", "DFT ends in this structure both from the starting structure and from a learned potential's guess.", "Formation energy: −2.160 eV per atom, from bcc Ba (space group Im-3m), bcc V (space group Im-3m), trigonal Se (space group P3_121) and O₂ molecules.", "Magnetism: no moments survive from a start with parallel spins.", "Band gap (PBE+D3): 1.85 eV, indirect, from the zone-boundary point k = (0, 0.5, 0.5) to Γ. The least direct gap is 1.92 eV, at Γ. Here k is in the reciprocal axes of the conventional cell."]}, "run_times": {"this_calculation": ["The learned potential PET-OMat, first guess at the structure, which DFT may not use (48 atoms): 17 s on 4 vCPUs (AMD EPYC).", "PBE+D3 single point, 2 runs (48 atoms, 16 k-points, spin-polarised): 84 to 90 s each on 4 vCPUs (AMD EPYC).", "PBE+D3 single point (48 atoms, 60 k-points): 17 s on 16 vCPUs (AMD EPYC).", "PBE+D3 relaxation, 2 runs (48 atoms): 18 s (12 k-points, 9 steps) and 22 s (16 k-points, 10 steps) on 16 vCPUs (AMD EPYC).", "PBE+D3 single point with band energies, 2 runs (48 atoms, 16 k-points): 13 s (bands at 10 k-points) and 18 s (bands at 47 k-points) on 16 vCPUs.", "s-dftd3, D3 dispersion energies at several volumes (48 atoms): 1 s on 4 vCPUs (AMD EPYC).", "Together these used 36 vCPU-minutes."]}}